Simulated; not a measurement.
{"subject": "Segregation of P in place of Al to the coincidence interface of NiAl(110) with Ta-terminated WC-type TaN(0001)", "series": ["Guests in place of Al at the coincidence interface of NiAl(110) with Ta-terminated WC-type TaN(0001), in which the guest changes", "P in place of Al at the interfaces of NiAl (CsCl type), in which the other material or the faces that meet changes"], "method": "Plane-wave PAW r²SCAN, at a cutoff of 510 eV, with no spin–orbit coupling, zero-point energy or entropy. The periodic cell has 296 sites and one guest for every 1.51 nm² of the interface, 11.8 Å from its images. Its size is fixed, and its second interface, whose atoms are held, is 12.5 Å away across the NiAl. The learned potential PET-MAD proposed forms at the interface from 102 starts. r²SCAN relaxed 6 of those forms, mostly the likeliest to be lowest. The perfect crystal, in a cell of 128 sites, was searched likewise. Throughout, the perfect crystal included, the guest replaces one Al atom. It may prefer another sort of site, which isn't compared here. A guest beside a vacancy wasn't tried, and a large one may lie lower there. Nor was it tried on the sites of the TaN or inside that, where it may lie lower. Relaxations ran to 0.015 eV/Å, looser than the program's default, on 3 k-points with a Gaussian smearing of 0.25 eV. Each energy is a single point on 17 k-points, at a smearing of 0.15 eV, with a search for lower electronic states, extrapolated to no smearing. In those the program solves a few k-points and interpolates to the rest, which isn't its default, and the search's trials take a coarser mesh. The other cells' meshes are about as dense. The other methods are such single points on r²SCAN's lowest structures, scaled to their own volume of NiAl: PBEsol (480 eV, lengths × 0.9993) and RPBE (480 eV, lengths × 1.0186). Neighbours are an element's atoms up to 1.25 times as far as its nearest. A Bader charge is left out where the program warned that the basins are ill-defined. A segregation energy is a form's energy less that of the guest's lowest form in the perfect crystal, so a negative one means that the interface binds it. Whether the guest would dissolve or precipitate isn't tested.", "known_errors": "In our tests on 6 cases at interfaces, twice the area moved the lowest segregation energy by 0.04 eV on average (8% of the mean size, and at most 0.11 eV), and the change in the work of separation by 0.07 eV on average (8% of the mean size, and at most 0.18 eV). Harder searches on other potentials found a form over 0.05 eV lower, in the bulk or at the interface, in none of 20 random cases, and on the faces in 4 of 20. None of those tests had a compound wire or SiO2. ", "lab_check": "Too few measurements could be compared to pass or fail our segregation energies at interfaces. Against the only one, a loosely measured enthalpy at Al's interface with Al₂O₃, r²SCAN bound the guest too weakly, by 57% of the measured size.", "clean_interface": {"method": "r²SCAN", "surface_cells_of_wire_and_partner": [13, 20], "angle_between_their_shortest_lattice_vectors_deg": 16.1, "wire_strain_percent": 0, "partner_principal_strains_percent": [1.5, -0.6], "wire_thickness_A": 12.5, "partner_thickness_A": 11.0, "wire_atoms_in_a_full_layer": 26, "wire_atoms_added_at_the_interface": 0, "wires_outer_layers": [{"atoms": 26, "spacing_from_the_partners_first_layer_A": 2.31}], "pairs_across_the_interface": {"Al-N": {"shortest_A": 3.79}, "Al-Ta": {"shortest_A": 2.63, "within_3.49_A": {"pairs_per_nm2": 24.5, "mean_A": 2.92}}, "Ni-N": {"shortest_A": 3.62}, "Ni-Ta": {"shortest_A": 2.47, "within_3.53_A": {"pairs_per_nm2": 26.5, "mean_A": 2.9}}}, "work_of_separation_J_m2": 4.13, "work_of_parting_one_layer_within_the_wire_J_m2": 3.11, "found_by": "learned potentials' searches over translations and the number of the wire's formula units, with the lowest forms relaxed in r²SCAN. The orientation and termination were chosen, and the interface was kept sharp."}, "in_the_perfect_crystal": [{"form": "in place of Al", "r²SCAN": {"site_without_the_guest": {"neighbours": "8 Ni at a mean 2.48 Å and 6 Al at a mean 2.86 Å", "Voronoi_volume_A3": 11.7}, "guest_to_neighbours_A": {"Ni": [2.36, 2.36, 2.36, 2.36, 2.36, 2.36, 2.36, 2.36], "Al": [2.92, 2.93, 2.93, 2.93, 2.93, 2.93]}, "guest_Voronoi_volume_A3": 10.6, "largest_move_of_the_host_A": 0.12, "guest_Bader_charge_e": -0.57}}], "at_the_interface": [{"form": "in place of Al, 1.5 Å from the plane (the tightest site)", "such_places_per_nm2": 0.66, "r²SCAN": {"site_without_the_guest": {"neighbours": "6 Ni at a mean 2.37 Å, 1 Ta at a mean 2.63 Å and 4 Al at a mean 2.77 Å", "Voronoi_volume_A3": 11.6}, "guest_to_neighbours_A": {"Ni": [2.19, 2.21, 2.25, 2.27, 2.27, 2.3], "Ta": [2.51], "Al": [2.7, 2.73, 2.92, 3.01]}, "guest_Voronoi_volume_A3": 10.4, "largest_move_of_the_host_A": 0.18, "guest_Bader_charge_e": -0.77, "segregation_energy_eV": -1.7}}, {"form": "in place of Al, 1.2 Å from the plane", "such_places_per_nm2": 0.66, "r²SCAN": {"site_without_the_guest": {"neighbours": "6 Ni at a mean 2.47 Å, 3 Ta at a mean 2.98 Å and 4 Al at a mean 2.90 Å", "Voronoi_volume_A3": 12.8}, "guest_off_that_site_A": 0.56, "guest_to_neighbours_A": {"Ni": [2.13, 2.13, 2.19, 2.41, 2.62], "Ta": [2.56, 2.75, 2.86], "Al": [2.6, 2.91]}, "guest_Voronoi_volume_A3": 11.3, "largest_move_of_the_host_A": 0.83, "segregation_energy_eV": -1.18}}, {"form": "in place of Al, 1.2 Å from the plane", "such_places_per_nm2": 0.66, "r²SCAN": {"site_without_the_guest": {"neighbours": "6 Ni at a mean 2.49 Å, 3 Ta at a mean 2.93 Å and 4 Al at a mean 2.90 Å", "Voronoi_volume_A3": 13.1}, "guest_off_that_site_A": 0.5, "guest_to_neighbours_A": {"Ni": [2.12, 2.13, 2.21, 2.38], "Ta": [2.54, 2.72, 2.82], "Al": [2.63, 2.93, 3.27]}, "guest_Voronoi_volume_A3": 11.3, "largest_move_of_the_host_A": 0.87, "guest_Bader_charge_e": -0.86, "segregation_energy_eV": -0.97}}, {"form": "in place of Al, 1.3 Å from the plane", "such_places_per_nm2": 0.66, "r²SCAN": {"site_without_the_guest": {"neighbours": "6 Ni at a mean 2.51 Å, 4 Al at a mean 2.77 Å and 2 Ta at a mean 2.90 Å", "Voronoi_volume_A3": 13.1}, "guest_off_that_site_A": 0.53, "guest_to_neighbours_A": {"Ni": [2.25, 2.26, 2.33, 2.41], "Ta": [2.39, 2.69], "Al": [2.41]}, "guest_Voronoi_volume_A3": 12.3, "largest_move_of_the_host_A": 0.39, "segregation_energy_eV": -0.82}}, {"form": "in place of Al, 1.1 Å from the plane (the roomiest site)", "such_places_per_nm2": 0.66, "r²SCAN": {"site_without_the_guest": {"neighbours": "6 Ni at a mean 2.53 Å, 4 Al at a mean 2.92 Å and 3 Ta at a mean 2.93 Å", "Voronoi_volume_A3": 13.6}, "guest_to_neighbours_A": {"Ni": [2.3, 2.3, 2.32, 2.39, 2.64, 2.65], "Ta": [2.52, 2.74], "Al": [2.72, 3.03, 3.09, 3.33]}, "guest_Voronoi_volume_A3": 12.4, "largest_move_of_the_host_A": 0.3, "segregation_energy_eV": -0.76}}, {"form": "in place of Al, 1.2 Å from the plane", "such_places_per_nm2": 0.66, "r²SCAN": {"site_without_the_guest": {"neighbours": "6 Ni at a mean 2.53 Å, 4 Al at a mean 2.80 Å and 3 Ta at a mean 2.88 Å", "Voronoi_volume_A3": 13.0}, "guest_to_neighbours_A": {"Ni": [2.22, 2.25, 2.27, 2.4], "Ta": [2.59, 2.61, 2.82], "Al": [2.62, 2.81, 3.01]}, "guest_Voronoi_volume_A3": 12.0, "largest_move_of_the_host_A": 0.5, "guest_Bader_charge_e": -0.99, "segregation_energy_eV": -0.72}}], "lowest_form": {"segregation_energy_eV": {"r²SCAN": -1.7, "PBEsol": -1.55, "RPBE": -1.52}, "agreement": "The methods agree on the sign. In r²SCAN, PBEsol and RPBE the interface binds the guest. They span 0.18 eV, or 11% of the largest."}, "cohesion": {"method": "The cell is parted between its two materials by 13 Å of vacuum, with a dipole correction, and relaxed. The change in the work of separation is the guest's energy on the faces less that in its lowest form at the interface (Rice and Wang's measure), so a positive one strengthens it and a negative one embrittles it. This is ideal brittle parting, with no plasticity, and it matters only as far as the guest gathers there. r²SCAN relaxed 3 of the potential's forms on the faces. The two materials stay joined at the cell's second interface.", "lab_check": "This sort missed its lab check, of the sign of a guest's effect on adhesion. With the guest in the lowest form that counted on either face, r²SCAN (in some cases r²SCAN+rVV10) had the right sign in 12 of 13 cases where it lowers a measured adhesion, and in 6 of 11 where it raises one (3 of 11 before we found values on oxides' faces unsound, and stopped counting them). With the guest kept on the wire's face those were 9 of 13 and 9 of 11. Most of the measurements are loose, and a bare face can be far more reactive than a real one.", "doubts": ["Some of these results are doubtful; see the notes after them."], "with_the_guest_on_the_face_of_the_wire": {"form": "in place of Al, 0.2 Å beneath the outermost plane of the face of NiAl", "r²SCAN": {"site_without_the_guest": {"neighbours": "6 Ni at a mean 2.52 Å and 4 Al at a mean 2.89 Å"}, "guest_to_neighbours_A": {"Ni": [2.34, 2.34, 2.35, 2.35, 2.35, 2.36], "Al": [2.86, 2.86, 2.92, 2.95]}, "largest_move_of_the_host_A": 0.17, "guest_Bader_charge_e": -0.61, "change_in_work_function_eV": -0.01, "segregation_energy_eV": -1.14}, "change_in_work_of_separation_eV_per_guest": {"r²SCAN": 0.56, "PBEsol": 0.59, "RPBE": 0.46}, "at_this_coverage": {"r²SCAN": {"J_m2": 0.06, "percent_of_the_clean_work": 1.4}}, "agreement": "The methods agree on the sign. In r²SCAN, PBEsol and RPBE it raises the work of this parting, which isn't the easiest. They span 0.13 eV, or 22% of the largest."}, "with_the_guest_on_the_face_of_the_other_material": {"form": "1.8 Å beyond the outermost plane of the face of TaN, with one Al site left empty on the other face", "r²SCAN": {"site_without_the_guest": {"neighbours": "6 Ni at a mean 2.52 Å and 4 Al at a mean 2.89 Å"}, "guest_to_neighbours_A": {"Ta": [2.47, 2.48, 2.52], "N": [3.23]}, "largest_move_of_the_host_A": 0.1, "guest_Bader_charge_e": -1.08, "change_in_work_function_eV": 0.08, "segregation_energy_eV": -1.25}, "change_in_work_of_separation_eV_per_guest": {"r²SCAN": 0.45, "PBEsol": 0.81, "RPBE": -0.01}, "at_this_coverage": {"r²SCAN": {"J_m2": 0.05, "percent_of_the_clean_work": 1.2}}, "agreement": "In r²SCAN and PBEsol it raises the work of separation of the interface. In RPBE the value is within 0.05 eV of zero. They span 0.82 eV, or 101% of the largest."}, "notes_on_the_results": {"doubts": ["In r²SCAN, on the faces, the cell without the guest is magnetic, which may be an artefact.", "The clean NiAl parts more easily within itself, so this isn't where the joint would break, and its own atoms may also gain by staying on the other face."]}}, "structure": {"about": "The lowest form at the interface, relaxed in r²SCAN, in Å, from the guest outwards. The interface is normal to z.", "cell": [[-8.591, 8.099, 0.0], [-5.727, -12.149, 0.0], [-0.058, 0.435, 23.472]], "atoms": "P 0.00 0.00 0.00; Ni -1.39 0.05 -1.68; Ni 1.46 -0.09 -1.65; Ni 0.94 -1.98 0.50; Ni -0.94 2.01 0.47; Ni 1.52 1.61 0.47; Ni -1.49 -1.71 0.39; Ta 0.00 -0.03 2.51; Al 0.11 2.06 -1.73; Al -0.02 -2.10 -1.75; Al -2.87 0.38 0.39; Al 2.95 -0.46 0.42; Al 0.05 -0.01 -3.76; Al -2.78 -1.99 -1.71; Al 2.86 1.94 -1.68; Al -2.80 2.07 -1.67; Ta 0.72 2.79 2.66; Al 2.85 -2.12 -1.67; Ta -0.72 -2.85 2.65; Ta -2.24 1.97 2.66; Ta 2.21 -2.05 2.67; Ta 2.87 0.84 2.74; Ta -2.91 -0.91 2.71; Al 0.09 4.19 0.32; Al -0.04 -4.22 0.33; Ni -1.37 2.01 -3.70; N 0.48 -1.65 4.09; N 1.18 1.19 4.11; N -1.69 0.37 4.08; Ni -4.03 -1.85 0.38; Ni 4.07 1.81 0.49; Ni -1.38 -2.01 -3.77; Ni 1.44 -2.05 -3.73; Ni 1.49 2.00 -3.76; Ni -4.23 0.03 -1.63; Ni 4.29 -0.12 -1.61; Ni -1.30 4.07 -1.70; Al -2.83 0.00 -3.71; Ni 1.37 -4.13 -1.70; Al -2.67 3.83 0.37; Ni -1.38 -4.12 -1.79; Ni 1.47 4.08 -1.81; Al 2.89 -0.04 -3.72; Al 2.70 -3.89 0.37; Al -2.62 -3.96 0.26; Al 2.66 3.95 0.24; Ni -4.47 2.22 0.44; Ni 4.57 -2.29 0.43; N -0.98 3.19 4.11; N -2.41 -2.48 4.13; N 3.33 -0.82 4.17; Ta -0.02 -0.03 5.51; Al 0.04 4.05 -3.76; Al 0.03 -4.08 -3.78; Ta -1.48 4.82 2.67; Ta 1.43 -4.86 2.69; Al -5.75 -0.05 0.36; Ta 4.97 -1.22 2.70; Ta 3.63 3.63 2.68; Al 5.81 -0.02 0.37; Ta -5.03 1.18 2.69; Ta -3.69 -3.69 2.68; Ni -1.41 0.00 -5.77; Ni -4.29 2.01 -3.64; Ni -4.24 -2.04 -3.69; Ni 1.47 -0.01 -5.82; Ni 4.29 2.01 -3.70; Ni 4.32 -2.07 -3.65; Ni -4.17 -4.00 -1.74; N 1.90 4.01 4.12; Ni 4.23 3.98 -1.77; Ni -4.28 4.02 -1.59; N -0.25 -4.48 4.12; Al 0.03 1.99 -5.76; Al -2.83 4.03 -3.66; N 2.62 -3.67 4.16; N -3.85 2.40 4.14; N 4.06 2.01 4.15; Al 0.04 -2.05 -5.81; N -4.56 -0.45 4.14; Al 2.87 -4.08 -3.67; Al -2.80 -4.06 -3.79; Al -5.67 -1.99 -1.63; Al 5.69 1.94 -1.64; Ta 0.70 2.80 5.54; Al 2.89 4.03 -3.81; Ta -2.16 1.99 5.54; Ta -0.73 -2.86 5.54; Ta 2.13 -2.05 5.56; Ta 2.85 0.79 5.57; Ta -2.88 -0.84 5.55; Ta 1.39 5.58 2.61; Ni -1.23 6.19 0.44; Al 0.09 6.13 -1.69; Ta -1.45 -5.64 2.61; Ni 1.36 -6.23 0.45; Al -0.01 -6.17 -1.70; Ta -4.33 4.03 2.68; Ta 5.71 1.61 2.68; Ni -1.47 -6.35 0.24; Ni 1.58 6.34 0.27; Ta -5.73 -1.71 2.67; Al -2.86 2.00 -5.67; Al -2.80 -2.07 -5.74; Al 2.89 -2.03 -5.73; Al -5.71 -0.03 -3.66; Al 2.90 2.00 -5.80; Al 5.74 -0.03 -3.66; Al -2.77 6.04 -1.63; Al 2.84 -6.11 -1.63; Al -2.82 -6.08 -1.77; Ni -4.26 -0.06 -5.70; Ni -1.42 4.01 -5.71; N 1.17 1.19 6.99; N 0.46 -1.65 6.98; N -1.68 0.38 6.98; Ni 4.33 -0.03 -5.74; Ni 1.45 4.01 -5.81; Ni 1.49 -4.07 -5.76; Ni -1.39 6.07 -3.69; Ni -1.37 -4.10 -5.84; Ni 1.44 -6.12 -3.71; N -0.27 6.03 4.12; Ni 1.48 6.08 -3.78; Ni -1.39 -6.11 -3.80; N -3.12 5.24 4.14; N -3.13 -5.31 4.10; Ni 7.12 2.04 0.48; N -5.29 -3.29 4.15; Ta -1.45 4.82 5.56; Ta 3.57 3.63 5.55; Ta 1.42 -4.88 5.56; Ta -3.60 -3.69 5.55; Ta 4.99 -1.24 5.57; Ta -5.03 1.18 5.57; N -0.97 3.21 7.00; N -2.40 -2.46 6.98; N 3.32 -0.84 7.01; Al -0.02 -0.08 -7.83; N 1.90 -6.50 4.15; Ta 1.41 5.63 5.53; Ta -1.45 -5.70 5.53; Ni -1.51 1.95 -7.70; Ta -4.31 4.02 5.57; Ta 5.71 1.60 5.57; Ta -0.83 7.66 2.69; Ta -5.75 -1.65 5.57; Ta 0.77 -7.70 2.68; Ni 1.42 1.98 -7.83; Ni 4.31 -4.06 -5.67; Ni 1.52 -2.02 -7.83; Ni -4.27 -4.07 -5.75; Ni -1.43 -2.14 -7.86; N 1.89 4.02 6.98; Al -2.86 -0.09 -7.79; Al -5.70 -2.05 -5.68; N -0.26 -4.48 6.99; Ni 4.32 4.06 -5.83; Al 5.72 2.01 -5.69; N 4.04 2.00 7.00; Al 0.03 6.05 -5.73; N 2.61 -3.68 7.01; N -3.83 2.40 7.01; Al 0.24 8.34 0.34; Al 2.93 0.04 -7.83; N -4.56 -0.44 7.00; Al -0.24 -8.36 0.30; Ni -1.36 8.11 -1.63; Ta -0.02 -0.02 8.42; Al 0.05 -6.10 -5.80; N -0.94 -7.30 4.12; Ni 1.39 -8.16 -1.64; Al -0.01 3.95 -7.79; Al -2.83 6.05 -5.68; Al 2.90 -6.10 -5.69; Al 0.11 -4.08 -7.84; Al -2.84 -6.10 -5.82; Al 0.04 8.10 -3.70; Ta 0.70 2.81 8.43; Ta -0.73 -2.86 8.42; Ta -2.16 2.00 8.44; Ta -2.88 -0.83 8.42; Ta 2.84 0.78 8.44; Ta 2.13 -2.06 8.44; Al 0.01 -8.14 -3.73; Ni -4.22 -2.11 -7.67; Ni -4.28 2.03 -7.67; Ni 4.38 -1.99 -7.72; Al -2.86 4.03 -7.70; Ni 4.38 2.07 -7.84; Al 2.94 -4.01 -7.76; N -0.26 6.04 7.00; Al 2.86 4.02 -7.86; N -3.12 5.23 7.01; N -3.12 -5.30 6.98; Al -2.87 -4.15 -7.82; N -5.27 -3.27 7.01; N -2.42 8.08 4.16; Ta -0.74 7.66 5.56; Ta 0.70 -7.72 5.56; Al -5.64 -0.01 -7.74; Al 5.78 0.01 -7.75; N 1.89 -6.51 7.01; Ta 3.56 3.61 8.43; Ta -1.45 4.83 8.46; Ni -1.39 6.01 -7.69; Ta 1.41 -4.90 8.45; Ta -3.60 -3.67 8.43; Ta 4.99 -1.26 8.45; Ta -5.03 1.18 8.45; Al -0.23 1.80 -9.77; Ni 1.37 6.00 -7.81; N 0.44 -1.63 9.84; N -1.67 0.39 9.84; Ni -1.43 8.09 -5.69; Ni 1.58 -6.07 -7.78; N 1.19 1.19 9.86; Al 0.08 -2.05 -9.84; Ni 1.47 -8.13 -5.72; Ni 1.37 0.04 -9.96; Ni -1.39 -6.11 -7.87; Ni -1.61 -0.21 -9.96; N -0.97 -7.32 6.99; Ta 1.42 5.64 8.43; Ta -1.45 -5.70 8.43; N 1.19 -9.34 4.13; Ta -4.31 4.01 8.46; Ta 5.71 1.58 8.44; Ta -5.74 -1.65 8.47; Al -3.04 1.93 -9.72; N -2.40 -2.44 9.83; N -0.94 3.23 9.88; N 3.30 -0.86 9.86; Al 2.87 1.96 -9.84; Al 3.10 -1.76 -9.81; Ni -1.51 3.78 -9.70; Al -2.87 -2.46 -9.86; Ni 1.39 3.87 -9.93; Ni 1.63 -3.93 -9.91; Ni -4.15 -0.34 -9.96; N 1.90 4.03 9.85; N -0.26 -4.48 9.86; Ni -1.19 -4.29 -9.88; N 4.04 1.98 9.87; N -3.82 2.39 9.88; N 2.59 -3.69 9.89; N -4.55 -0.43 9.87; Ni 4.57 0.17 -9.87; Ni 1.44 -10.16 -3.64; N -2.40 8.06 7.01; Al -0.03 8.04 -7.74; Al 0.09 -8.06 -7.81; Al -5.74 -2.04 -9.46; Ta -0.02 -0.01 11.31; Ni 4.38 -3.79 -9.74; Al -0.05 5.85 -9.81; Ta -0.73 7.66 8.45; Ta 0.70 -7.73 8.45; Ni 4.18 4.21 -9.91; N -0.25 6.05 9.86; N -3.11 -5.29 9.84; N -3.13 5.22 9.90; Ta -2.86 -0.78 11.26; Al 0.20 -6.25 -9.84; N -5.24 -3.28 9.89; Al 5.82 2.36 -9.83; Ta 2.04 -2.07 11.31; Ta -0.76 -2.85 11.30; Ta -2.10 2.01 11.32; Ta 0.77 2.82 11.32; Ta 2.85 0.72 11.33; N 1.18 -9.34 7.01; Al -2.65 6.10 -9.70; Al 2.98 -5.90 -9.80; Ni -4.77 -4.13 -10.01; Al -2.99 -5.96 -9.85; N 1.88 -6.53 9.89; N -0.99 -7.32 9.85; Ta 3.56 3.61 11.31; Ta 4.91 -1.25 11.33; Ta -3.52 -3.67 11.32; Ta 1.38 -4.91 11.33; Ta -5.02 1.16 11.34; Ta -1.44 4.88 11.38; Ta 1.42 5.67 11.30; Ta 5.70 1.52 11.29; Ta -1.48 -5.69 11.31; Ni 1.41 -10.13 -7.63; Ta -4.32 3.96 11.38; Ta -5.73 -1.65 11.38; Ni 1.94 -8.00 -9.99; N -2.40 8.05 9.86; Ni -1.51 8.27 -9.90; N 1.16 -9.35 9.89; Ta -0.71 7.68 11.33; Ta 0.62 -7.75 11.34"}, "run_times": ["relaxations with the learned potential PET-MAD, which propose the guest's sites, 3 runs (128 to 296 atoms): 53 to 854 s each on 16 vCPUs (AMD EPYC, Intel Xeon).", "r²SCAN relaxation, 2 runs (128 atoms): 128 to 155 s each on 8 vCPUs (AMD EPYC).", "r²SCAN single point, with a search for lower electronic states, in the DFT code, 3 runs (128 to 296 atoms): 36 to 715 s each on one H200.", "r²SCAN single point, with a search for lower electronic states, in the DFT code (128 atoms): 222 s on 16 vCPUs (AMD EPYC).", "PBEsol stresses of the perfect crystal, for its lattice, in the DFT code (2 atoms): 5 s on 16 vCPUs (AMD EPYC).", "PBEsol single point, with a search for lower electronic states, in the DFT code (128 atoms): 98 s on 16 vCPUs (Intel Xeon).", "PBEsol single point, with a search for lower electronic states, in the DFT code, 3 runs (128 to 296 atoms): 19 to 63 s each on one H200.", "RPBE stresses of the perfect crystal, for its lattice, in the DFT code (2 atoms): 7 s on 16 vCPUs (AMD EPYC).", "RPBE single point, with a search for lower electronic states, in the DFT code (128 atoms): 102 s on 16 vCPUs (Intel Xeon).", "RPBE single point, with a search for lower electronic states, in the DFT code, 4 runs (128 to 296 atoms): 23 to 231 s each on one H100.", "r²SCAN relaxation, 10 runs (296 atoms): 860 to 3,192 s each on 16 vCPUs (AMD EPYC, Intel Xeon).", "r²SCAN relaxation, 5 runs (296 atoms): 22 to 36 s each on one H100.", "r²SCAN single point, with a search for lower electronic states, in the DFT code, 8 runs (296 atoms): 94 to 189 s each on one H100.", "PBEsol single point, with a search for lower electronic states, in the DFT code, 3 runs (296 atoms): 44 to 96 s each on one H100.", "RPBE single point, with a search for lower electronic states, in the DFT code, 2 runs (296 atoms): 45 to 95 s each on one H200.", "r²SCAN relaxation (296 atoms): 26 s on one H200."]}